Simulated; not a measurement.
{"formula": "MgNi7", "space_group": "Fm-3m", "property": "magnetic ground state among collinear orders", "method": {"name": "r²SCAN", "program": "dft", "known_error": "On metals of V to Ni other than oxides and halides in our tests, it told rightly whether a magnet has a net moment or is an antiferromagnet in 82 of 96, made strong magnets' net moments 14% too large on average, and gave moments to 13 of 22 that have no magnetic order. Its competing phases and elements may have used any of our builds. Put on one zero, their energies agreed within 0.13 meV per atom in nine of ten, but about one magnetic run in fifty ended in another state."}, "notes": ["The moments are spins alone, and a site's is that within a sphere whose radius is about 0.4 of its atom's shortest bond.", "A label such as Ni1 counts that element's sites, in the structure's order.", "Moments that are too large can reverse the polarisation's sign, as they do in iron.", "In our tests r²SCAN made most magnetic metals' net moments too large, a few by over half. A weak moment can be several times too large, and even a large one may not be real."], "caution": "Some of these results are doubtful; see the notes after them.", "structure": {"cell": {"a": 7.069}, "sites": [["Mg", "4a", 0, 0, 0], ["Ni", "4b", 0.5, 0.5, 0.5], ["Ni", "24d", 0, 0.25, 0.25]], "relaxed_in": "r²SCAN", "starting_structure": "a calculated one from the Alexandria database"}, "values": {"magnetic_order": "ferromagnetic", "kind_of_order_is_decided_in_this_method": true, "net_moment_μB_per_formula_unit": 4.12, "magnetisation_T": 0.54, "site_moments_μB": {"Mg": -0.04, "Ni1": 0.8, "Ni2": 0.64}, "spin_polarisation_at_fermi_level_percent": -64, "list_of_orders": [{"order": "parallel spins", "energy_meV_per_magnetic_atom": 0}, {"order": "spins opposed in 1/4 of the Ni1–Ni2 pairs at 2.50 Å and half of the Ni2–Ni2 pairs at 3.53 Å (0.5 μB on Ni)", "energy_meV_per_magnetic_atom": 43}, {"order": "spins opposed in 1/3 of the Ni1–Ni2 pairs at 2.50 Å and 1/3 of the Ni2–Ni2 pairs at 3.53 Å (0.4 μB on Ni)", "energy_meV_per_magnetic_atom": 59}]}, "ground_state": {"method": "r²SCAN", "program": "dft", "energy_above_hull_meV_per_atom": 65}, "notes_on_the_results": {"notes": ["By their coarse meshes of k-points, the list's energies can be several meV off.", "The polarisation is averaged over about 0.1 eV, and is negative since it favours the minority spin.", "This is the lowest state found from 11 collinear starts. The list's distances and energies, per Ni, are from rougher runs with fewer k-points, on the structure relaxed from parallel spins. With the two compared states relaxed and with the full k-points, the best other state lies 43 meV per Ni higher. The list leaves out further states, from +62 up."]}}